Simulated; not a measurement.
{"series": "Ti(N(CH3)2)2Cl2* → Ti(CH3NCH2)(N(CH3)2)Cl2* + H* on Al₃Ti(110)", "what_changes": "the layer that covers the face", "about": "These values are gathered from the members' own records, and the series may have further members that aren't given here. A pair of members is compared in the methods that have both. The methods disagree on it if two put it in opposite orders, each by more than any stated margin, and it's otherwise too close to tell if one is within that margin. Signs are counted likewise. A percentage is null where the mean size is within the margin. Agreement between methods doesn't show that they're right.", "quantities": [{"quantity": "the top above the free molecule, in eV", "methods_and_checks": ["Plane-wave PAW DFT. rev-vdW-DF2 made the structures and vibrations, from starts that learned potentials proposed, and r²SCAN+rVV10, optB88-vdW and RPBE are single points on those structures. optB88-vdW is close kin to rev-vdW-DF2, so their agreement shows little. RPBE has no dispersion, so it binds large fragments too weakly, to the slab and to each other. A star marks what is adsorbed. Energies are electronic, with no zero-point energy unless they say so. PET-MAD ran with D3 dispersion. A covered cell keeps its whole layer, and no barrier to getting through that is counted. Against 15 barriers of small molecules on Ru, Rh, Ir and NiAl, derived from measurements (three are those of functionals that match molecular beams, one of them RPBE), the mean absolute error was 0.41 eV (46% of the mean size) in rev-vdW-DF2, 0.50 (55%) in r²SCAN+rVV10, 0.35 (39%) in optB88-vdW and 0.16 (18%) in RPBE. On average rev-vdW-DF2 put the 7 from the gas 0.56 eV (77%) too low, the 5 splittings on the surface 0.29 eV (31%) too low and the 3 recombinations 0.28 eV (22%) too high. In rev-vdW-DF2, 29 differences between them of over 0.2 eV (0.87 on average) were 58% off, and 86% had the right sign. So rev-vdW-DF2 missed our pass mark (0.2 eV and 25%, with differences under 50% off and 85% right in sign). RPBE met it. Trends between faces are barely tested. No measured case had a halogen, a precursor or a large ligand, or was on Mo or a silicide. That check is of clean faces. Among spectators only two values were checked, water's binding among O on Ru and CO's barrier to burning among O on Rh (with 0.44 of a layer, against the measured 0.5), and the mean absolute error was 0.18 eV (20% of the mean size) in rev-vdW-DF2, 0.33 (37%) in r²SCAN+rVV10, 0.18 (21%) in optB88-vdW and 0.27 (30%) in RPBE. These are too few for a pass."], "members": [{"member": "none", "rev-vdW-DF2": -0.57, "r²SCAN+rVV10": -0.63, "optB88-vdW": -0.56, "RPBE": 1.54}, {"member": "CH3CH(CH2)CH3*, 4 in the cell, or 2.9 a nm² (CH3CH(CH2)CH3 is isobutyl, C4H9)", "note": "Its own record lists doubts. ", "rev-vdW-DF2": 0.46, "r²SCAN+rVV10": 0.29, "optB88-vdW": 0.36, "RPBE": 3.8}, {"member": "N(CH3)2*, 4 in the cell, or 2.9 a nm²", "note": "Its own record lists doubts. ", "rev-vdW-DF2": 0.72, "r²SCAN+rVV10": 0.6, "optB88-vdW": 0.47, "RPBE": 3.63}, {"member": "C2H5*, 7 in the cell, or 5.0 a nm²", "note": "Its own record lists doubts. ", "rev-vdW-DF2": 1.67, "r²SCAN+rVV10": 1.56, "optB88-vdW": 1.45, "RPBE": 3.05}, {"member": "CH3*, 10 in the cell, or 7.1 a nm²", "note": "Its own record lists doubts. ", "rev-vdW-DF2": 1.41, "r²SCAN+rVV10": 1.44, "optB88-vdW": 1.22, "RPBE": 3.29}, {"member": "Cl*, 12 in the cell, or 8.6 a nm²", "note": "Its own record lists doubts.", "rev-vdW-DF2": 0.68, "r²SCAN+rVV10": 0.72, "optB88-vdW": 0.41, "RPBE": 1.94}, {"member": "Al*, 24 in the cell, or 17.1 a nm²", "rev-vdW-DF2": 0.41, "r²SCAN+rVV10": 0.39, "optB88-vdW": 0.31, "RPBE": 1.74}, {"member": "H*, 24 in the cell, or 17.1 a nm²", "note": "Its own record lists doubts. ", "rev-vdW-DF2": -0.07, "r²SCAN+rVV10": -0.16, "optB88-vdW": -0.21, "RPBE": 1.88}, {"member": "Ti*, 25 in the cell, or 17.9 a nm²", "note": "Its own record lists doubts. ", "rev-vdW-DF2": -5.3, "r²SCAN+rVV10": -5.79, "optB88-vdW": -5.25, "RPBE": -2.69}], "agreement": {"margin": 0.05, "all methods but RPBE": {"on_each_member's_sign": {"agree": 9, "disagree": 0}, "on_each_pair's_order": {"agree": 33, "disagree": 1, "too_close_to_tell": 2}}, "all methods": {"on_each_member's_sign": {"agree": 7, "disagree": 2}, "on_each_pair's_order": {"agree": 26, "disagree": 10}}, "r²SCAN+rVV10 against rev-vdW-DF2": {"on_each_member's_sign": {"agree": 9, "disagree": 0}, "on_each_pair's_order": {"agree": 34, "disagree": 0, "too_close_to_tell": 2}, "mean_difference": -0.11, "mean_absolute_difference_as_percent_of_the_mean_size": 10.0, "mean_absolute_difference_in_changes_between_members_as_percent_of_their_mean_size": 8.3}, "optB88-vdW against rev-vdW-DF2": {"on_each_member's_sign": {"agree": 9, "disagree": 0}, "on_each_pair's_order": {"agree": 33, "disagree": 0, "too_close_to_tell": 3}, "mean_difference": -0.134, "mean_absolute_difference_as_percent_of_the_mean_size": 11.8, "mean_absolute_difference_in_changes_between_members_as_percent_of_their_mean_size": 6.7}, "RPBE against rev-vdW-DF2": {"on_each_member's_sign": {"agree": 7, "disagree": 2}, "on_each_pair's_order": {"agree": 26, "disagree": 8, "too_close_to_tell": 2}, "mean_difference": 2.09, "mean_absolute_difference_as_percent_of_the_mean_size": 166.3, "mean_absolute_difference_in_changes_between_members_as_percent_of_their_mean_size": 44.2}}}]}